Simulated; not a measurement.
{"formula": "CuTe", "space_group": "Pmmn", "property": "relaxed structure and ground state", "method": {"name": "AM05", "program": "VASP 6.6.1", "in_general": "The crystal is relaxed with density functional theory in VASP, a plane-wave PAW code, using AM05, a GGA functional, with spin. DFT starts from a learned potential's guess (PET-MAD or PET-OMat) where that lies near the starting structure, and from the starting structure too where the guess goes far. A few collinear magnetic orders are tried wherever a moment survives, and the relaxation keeps the starting symmetry unless such an order lowers it. All this is at 0 K, for perfectly ordered crystals, without zero-point energy, spin–orbit coupling, a Hubbard U or long-range dispersion forces. VASP gives the energies, forces and stresses, and our own optimiser moves the atoms and the cell, with the stress corrected for the finite cutoff."}, "structure": {"origin_choice": 2, "cell": {"a": 3.19, "b": 3.944, "c": 7.577}, "sites": [["Cu", "2a", 0.25, 0.25, 0.0336], ["Te", "2b", 0.25, 0.75, 0.2529]], "relaxed_in": "AM05", "starting_structure": "a measured one from the Crystallography Open Database", "before_relaxation": {"space_group": "Pmmn", "origin_choice": 2, "cell": {"a": 3.155, "b": 4.092, "c": 6.956}, "sites": [["Cu", "2a", 0.25, 0.25, 0.0473], ["Te", "2b", 0.25, 0.75, 0.2787]]}}, "values": {"volume_Å3_per_atom": 23.83, "density_g_per_cm3": 6.66, "formation_energy_eV_per_atom": -0.064, "band_gap_eV": 0.0, "magnetic_order": "none"}, "measured": ["Measured at an unlisted temperature: a = 3.155 Å, b = 4.092 Å and c = 6.956 Å (Pertlik, Mineralogy and Petrology 71, 149, 2001; COD 1526237). The relaxed volume is 6.2% larger. In the measured cell, the relaxed fractional coordinates put every atom within 0.18 Å of its measured place."], "notes_on_the_results": {"notes": ["Relaxed CuTe: space group Pmmn, 4 atoms in the primitive cell, 23.83 Å³ per atom, 6.66 g/cm³", "Neighbours: Cu has 4 Te (2 at 2.58 and 2 at 2.69 Å) and 6 Cu (4 at 2.59 and 2 at 3.19 Å). Te has 4 Cu (2 at 2.58 and 2 at 2.69 Å) and 2 Te at 3.19 Å.", "The strongest bonds, judged by their lengths, form layers, and the shortest contact between those is Te–Te at 4.52 Å.", "Formation energy: −0.064 eV per atom, from fcc Cu (space group Fm-3m) and trigonal Te (space group P3_121).", "Magnetism: no moments. No lower state came from starting with parallel spins.", "Band gap (AM05): none, so it is a metal. The density of states at the Fermi level, averaged over about 0.1 eV, is 0.34 per eV per atom."]}, "run_times": {"this_calculation": ["VASP, AM05 single point, 3 runs (4 atoms, light settings): from 15 s (252 k-points) to 32 s (48 k-points, spin-polarised) on 16 vCPUs (AMD EPYC), summing to 74 s.", "The learned potential PET-OMat, finite-difference Hessian to precondition DFT's relaxation, 3 runs (4 atoms): 10 s each on 4 vCPUs (AMD EPYC), summing to 30 s.", "VASP, AM05 relaxation, 3 runs (4 atoms): from 1.7 min (210 k-points, 6 steps) to 2.2 min (210 k-points, 8 steps) on 16 vCPUs (AMD EPYC), summing to 6.0 min.", "VASP, AM05 single point with band energies (4 atoms, 480 k-points, bands at 225 k-points): 47 s on 16 vCPUs (AMD EPYC).", "Together these used 2.2 vCPU-hours."]}}